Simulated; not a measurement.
{"formula": "Ag2Au6Sn", "space_group": "C2/m", "property": "optical response and colour of a metal", "method": {"name": "r²SCAN", "program": "dft", "known_error": "In our tests on 21 metals, its reflectance near 633 nm missed the measured one by 4 percentage points in the median, but by 19 to 28 in copper, TiN and AuAl₂, and in an earlier test by 38 in VN."}, "notes": ["The spectrum is that of independent particles, without local fields or spin–orbit coupling. The free electrons' damping isn't calculated, but taken as 0.1 eV. The transitions between bands are smeared by 0.1 eV, and their lifetimes, which would smooth peaks and dips, are left out.", "A reflectance is a flat surface's at normal incidence, and the colour is that of its mirror reflection in daylight. They and ε are means over polarisations. The film is free-standing and has that mean ε, and the sunlight is AM1.5G. The sphere is far smaller than the wavelength, and a value for a range is a mean over photon energy.", "r²SCAN puts the filled d bands of Ag and Au too high, so any transitions from them begin too low, in a true metal by some tenths of an eV.", "The lowest plasmon is taken as the first energy at which ε₁ rises through zero with an ε₂ under 2, or under 5 if that zero is sharp."], "structure": {"cell": {"a": 9.124, "b": 4.26, "c": 8.729, "beta": 106.19}, "sites": [["Ag", "4i", 0.3242, 0, 0.7684], ["Au", "4i", 0.0055, 0, 0.3358], ["Au", "4i", 0.3359, 0, 0.445], ["Au", "4i", 0.3373, 0, 0.1127], ["Sn", "2a", 0, 0, 0]], "relaxed_in": "r²SCAN", "starting_structure": "a calculated one from the Alexandria database"}, "values": {"unscreened_plasma_energy_of_free_electrons_eV": 6.87, "least_unscreened_plasma_energy_over_polarisations_eV": 6.51, "polarisation_of_plasmon_and_onset": "none, as they are those of the mean ε", "lowest_plasmon_eV": null, "interband_onset_eV": null, "reflectance_percent": {"450 nm": 58, "550 nm": 71, "633 nm": 78, "650 nm": 78}, "permittivity_at_633_nm": {"ε1": -16, "ε2": 11}, "interband_ε2": {"0.5 eV": 92, "0.75 eV": 60, "1 eV": 39, "1.25 eV": 20, "1.5 eV": 15, "2 eV": 10, "3 eV": 7.7, "5 eV": 4.7}, "plasmonic_quality_−ε1/ε2_at_633_nm": 1.5, "colour_CIELAB": {"L*": 88, "a*": 2, "b*": 11, "C*": 11}, "sunlight_absorbed_by_an_opaque_piece_percent": 23, "daylight_through_a_10_nm_film_percent": 35, "width_of_hyperbolic_range_eV": 0.0, "absorption_of_a_small_sphere_in_water_um2_per_um3": {"400 to 700 nm": 23, "700 to 1350 nm": 2.5}, "mean_interband_ε2_from_800_to_2500_nm": 40}, "ground_state": {"method": "r²SCAN", "program": "dft", "energy_above_hull_meV_per_atom": 44, "magnetic_order": "none"}, "notes_on_the_results": {"notes": ["The free electrons' plasma energy is 6.87 eV (7.1 at 36° from a, 6.9 along b and 6.5 at 52° from c). The mean ε₁ first rises through zero at 6.05 eV, but with an ε₂ of 4.4 that is too damped to count as a plasmon. With such a loss a zero counts only if its width is under a fifth of its energy, and this one's width is more than that energy. The mean ε has no plasmon up to 22 eV.", "The mean ε₂ of the transitions between bands is already over 1 at 0.3 eV, the lowest energy that is looked at, so no onset is given.", "At 633 nm, depending on the polarisation, the reflectance runs from 76 to 80%, a contrast of 3 points by the unrounded values.", "The absorption of a small sphere of it in water has no strong, clear peak between 0.5 and 5 eV, but rises to 82 μm² per μm³ by 5 eV. The sphere's plasmon needs ε₁ near −3.5 and a small ε₂.", "From 5.83 eV to 7.02 eV, ε₁ is negative for one polarisation and positive for another. But to count as hyperbolic it has to be larger in size than ε₂ in both, and no such range is 0.05 eV wide. Within that stretch it comes nearest at 6.49 eV, where ε is −0.23 + 4.4i at 25° from a and 0.23 + 4.4i along b."]}, "run_times": {"this_property": ["r²SCAN single point with independent-particle optics (9 atoms, 384 k-points, 192-point k-mesh for the optics, 133 bands, k·p interpolation between the k-points): 2.6 min on 4 vCPUs (AMD EPYC)."]}}